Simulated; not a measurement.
{"formula": "Pb2CeF8", "space_group": "C2/m", "property": "spin–orbit splittings at the band edges", "method": {"name": "r²SCAN with spin–orbit coupling", "program": "dft", "known_error": "In our tests on 11 semiconductors with no atom heavier than tellurium, r²SCAN's split-off energies were typically 5% under the measured ones (in Carrier and Wei, arXiv:cond-mat/0403409), while its gaps are usually too narrow, and its spin splittings have had only one test against measurement (Sakano et al., arXiv:1205.3005)."}, "notes": ["The bands, and so the gap, were made self-consistent with spin–orbit coupling, with no atom moved.", "The crystal has an inversion, which with time reversal keeps every level twofold, so no band's spins are split.", "Coordinates of k are in the reciprocal axes of the conventional cell."], "caution": "The crystal's structure or ground state is in some doubt; see the notes after the results.", "values": {"r²SCAN_gap_without_the_coupling_eV": 1.38, "r²SCAN_gap_with_the_coupling_eV": 1.29, "valence_top_at": "near k = (1, 0.38, −0.49)", "conduction_bottom_at": "zone-boundary point k = (0.5, 0.5, 0)", "valence_spin_splitting_meV": 0, "valence_spin_splitting_coefficient_α_eV_Å": 0, "conduction_spin_splitting_meV": 0, "conduction_spin_splitting_coefficient_α_eV_Å": 0}, "structure": {"cell": {"a": 14.485, "b": 4.054, "c": 5.678, "beta": 110.78}, "sites": [["Pb", "4i", 0.3192, 0, 0.3252], ["Ce", "2a", 0, 0, 0], ["F", "4i", 0.094, 0, 0.3999], ["F", "4i", 0.1459, 0, 0.9539], ["F", "4i", 0.2851, 0, 0.6996], ["F", "4i", 0.4835, 0, 0.1973]], "relaxed_in": "r²SCAN+rVV10", "starting_structure": "a calculated one from the Alexandria database"}, "ground_state": {"method": "r²SCAN+rVV10", "program": "dft", "energy_above_hull_meV_per_atom": 0, "magnetic_order": "none"}, "notes_on_the_results": {"notes": ["Without the coupling, the conduction edge at the zone-boundary point k = (0.5, 0.5, 0) has three levels within 216 meV. With it, the second pair of levels there lies 176 meV higher than the first, and the third 285 meV higher. The closest fit to one threefold level has a split-off energy of 160 meV. That doesn't count as a value, since they may be unrelated f levels of Ce.", "Without the coupling, the valence edge isn't a threefold level that lies clear of the other bands, so it gets no split-off energy.", "The remaining notes are on the crystal's structure and ground state.", "Spin–orbit coupling narrows the gap in r²SCAN+rVV10 little, if at all. In our tests on such compounds of Pb, Bi or Po, that gap was typically 20 to 30% narrower than HSE06's, which may itself be too wide."]}, "run_times": {"this_property": ["r²SCAN single point, 2 runs (11 atoms): 8 s (64 k-points) and 13 s (243 k-points) on 4 vCPUs (Intel Xeon).", "r²SCAN single point with band energies, 2 runs (11 atoms, 64 k-points): 17 s (bands at 31 k-points) and 25 s (bands at 112 k-points) on 4 vCPUs (Intel Xeon).", "r²SCAN+SOC single point with band energies (11 atoms, 64 k-points, with a search for the band edges over many further k-points): 14 s on 16 vCPUs (Intel Xeon).", "Together these used 7.9 vCPU-minutes."]}}